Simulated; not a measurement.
{"formula": "Na2PtO2", "space_group": "Immm", "property": "Seebeck coefficient against doping and temperature", "of": {"carriers": "electrons"}, "method": {"name": "Boltzmann equation at a constant relaxation time, on r²SCAN's bands with spin–orbit coupling", "program": "The DFT code and BoltzTraP2 26.3.1", "known_error": "In our only tests with gaps over 1 eV in r²SCAN, on three oxides and TiCoSb, whose gaps reach 2.2 eV, it fell short of all 14 measured coefficients, typically by a third."}, "notes": ["BoltzTraP2 interpolated the bands from 571 k-points that symmetry leaves distinct, and misses further points near the edges by about 1 meV.", "Each mass is that of one parabolic band with as many electrons and the same conductivity or Seebeck coefficient.", "The values without an axis are for grains of all orientations side by side.", "While one sign of carrier conducts, the coefficient depends on how the relaxation time changes with energy, and not on its length. The second set of values has scattering in proportion to the density of states, which in doped crystals missed measurements by more, nearly always falling short, and sometimes had the wrong sign.", "Doping only moves the Fermi level in the static crystal's bands, which is crude at 10²¹ per cm³. Phonon drag and polarons are left out, and whether the crystal can be so doped or so heated isn't calculated.", "The remaining notes are on the crystal's structure and ground state.", "In our tests on compounds of Rh, Ir, Pd, Pt or Au with oxygen or a halogen, the gap in r²SCAN was typically 30 to 50% narrower than HSE06's, which may itself be too wide."], "caution": "Some of these results are doubtful; see the notes after them.", "structure": {"cell": {"a": 3.138, "b": 4.571, "c": 9.428}, "sites": [["Na", "4i", 0, 0, 0.3237], ["Pt", "2a", 0, 0, 0], ["O", "4j", 0.5, 0, 0.1401]], "relaxed_in": "r²SCAN", "starting_structure": "a measured one from the Crystallography Open Database"}, "values": {"net_doping_per_cm3": [1e+18, 1e+19, 1e+20, 1e+21], "seebeck_coefficient_microvolt_per_K": {"300 K": [-611, -414, -232, -98], "600 K": [-733, -535, -340, -164], "900 K": [-790, -592, -395, -206]}, "seebeck_coefficient_with_scattering_by_density_of_states_microvolt_per_K": {"300 K": [-520, -324, -144, -55], "600 K": [-639, -441, -249, -97], "900 K": [-708, -510, -314, -138]}, "seebeck_coefficient_by_axis_microvolt_per_K": {"a": {"300 K": [-592, -396, -211, -85], "600 K": [-712, -514, -320, -152], "900 K": [-777, -579, -382, -198]}, "b": {"300 K": [-686, -489, -303, -120], "600 K": [-776, -578, -379, -180], "900 K": [-810, -612, -413, -214]}, "c": {"300 K": [-590, -394, -209, -80], "600 K": [-709, -511, -317, -152], "900 K": [-780, -581, -385, -204]}}, "conductivity_over_relaxation_time_1e18_per_ohm_m_s": {"300 K": [0.028, 0.28, 2.7, 26], "600 K": [0.025, 0.25, 2.5, 24], "900 K": [0.023, 0.23, 2.3, 21]}, "conductivity_over_relaxation_time_by_axis_1e18_per_ohm_m_s": {"a": {"300 K": [0.045, 0.45, 4.3, 32], "600 K": [0.035, 0.35, 3.4, 29], "900 K": [0.029, 0.29, 2.8, 26]}, "b": {"300 K": [0.017, 0.17, 1.9, 31], "600 K": [0.026, 0.26, 2.7, 30], "900 K": [0.027, 0.27, 2.7, 27]}, "c": {"300 K": [0.021, 0.21, 2.0, 14], "600 K": [0.016, 0.15, 1.5, 13], "900 K": [0.013, 0.13, 1.3, 11]}}, "fermi_level_above_the_conduction_band_bottom_eV": {"300 K": [-0.11, -0.05, 0.02, 0.13], "600 K": [-0.29, -0.17, -0.05, 0.1], "900 K": [-0.5, -0.32, -0.14, 0.06]}, "conductivity_mass_in_electron_masses": {"300 K": [1.0, 1.0, 1.0, 1.1], "600 K": [1.1, 1.1, 1.1, 1.2], "900 K": [1.2, 1.2, 1.3, 1.3]}, "seebeck_mass_in_electron_masses": {"300 K": [2.5, 2.5, 2.7, 3.5], "600 K": [3.2, 3.2, 3.3, 3.5], "900 K": [3.3, 3.3, 3.3, 3.4]}, "highest_power_factor_over_relaxation_time_1e10_W_per_m_K2_s": {"300 K": 25, "600 K": 64, "900 K": 90}, "doping_at_that_power_factor_per_cm3": {"300 K": 8e+20, "600 K": 1e+21, "900 K": 1e+21}, "seebeck_coefficient_at_that_power_factor_microvolt_per_K": {"300 K": -111, "600 K": -164, "900 K": -206}, "gap_of_these_bands_eV": 1.98}, "ground_state": {"method": "r²SCAN", "program": "dft", "energy_above_hull_meV_per_atom": 0, "magnetic_order": "none"}, "notes_on_the_results": {"notes": ["The bands have a gap of 1.98 eV, against a gap of 1.98 eV without spin–orbit coupling.", "Within 0.3 eV of their bottom, the conduction bands have minima at a point near k = (0.28, 0, 1) (2 valleys), at a point near k = (0, 0.47, 0) (2 valleys, 0.07 eV higher) and at a point near k = (0.3, 0.5, 0.5) (4 valleys, 0.26 eV higher). Here k is in the reciprocal axes of the conventional cell. Valleys with a barrier of under 15 meV between them count as one.", "The highest power factor is sought among the dopings of 10¹⁷ to 10²¹ per cm³ that give the coefficient the carriers' own sign, and leave the Fermi level within 0.5 eV of the gap. At 600 and 900 K it is still rising at one of those limits."]}, "run_times": {"this_property": ["r²SCAN+SOC single point with band energies, 3 runs (5 atoms, 128 k-points): from 8 s (bands at 98 k-points) to 14 s (bands at 298 k-points) on 16 vCPUs (Intel Xeon), summing to 33 s.", "BoltzTraP2, band interpolation and Boltzmann transport (5 atoms, 5 bands, 571 irreducible k-points): 13 s on 4 vCPUs (AMD EPYC).", "BoltzTraP2, band interpolation and search for valleys (5 atoms, 5 bands, 571 irreducible k-points): 7 s on 4 vCPUs (AMD EPYC).", "Together these used 10 vCPU-minutes."]}}